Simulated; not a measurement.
{"material": "amorphous Fe₇₇B₁₃Mo₁₀", "nominal_atomic_percent": {"B": 13.0, "Fe": 77.0, "Mo": 10.0}, "how_its_cells_were_made": "The learned potential PET-OMat-S 1.0 cooled 4 melts of about 100 atoms (starting temperature 2700 to 3000 K) at 73 to 83 K/ps, with its pressure corrected to DFT's, to 45% of their starting temperature, and then to 300 K in a few ps. VASP, in r²SCAN at one k-point, with collinear spin from a ferromagnetic start, then relaxed each glass's atoms and volume at 0 K. So fast a quench leaves more disorder than a real glass has, and the composition may really crystallise or unmix.", "cell": "Number 4 of 4. One cell's values scatter about the glass's.", "atoms_in_the_cell": {"B": 14, "Fe": 79, "Mo": 10}, "structure": {"method": "A learned potential's quench, relaxed in r²SCAN by VASP.", "cubic_cell_side_angstrom": 10.538, "positions_angstrom": {"B": [[2.52, 5.27, 3.97], [10.53, 5.31, 2.04], [1.84, 8.31, 0.78], [7.8, 8.67, 2.26], [4.42, 1.79, 5.46], [6.78, 10.33, 5.89], [7.57, 2.61, 4.41], [8.21, 0.18, 9.37], [5.08, 7.46, 4.2], [6.28, 6.43, 3.25], [6.35, 3.22, 0.48], [3.22, 2.07, 1.24], [1.44, 7.5, 8.25], [10.35, 3.47, 7.31]], "Fe": [[0.34, 9.15, 7.47], [8.47, 8.79, 8.55], [5.41, 5.56, 7.52], [0.47, 10.03, 1.07], [4.33, 6.87, 2.37], [9.99, 3.45, 1.36], [2.02, 6.17, 1.92], [2.21, 9.16, 9.48], [9.92, 7.44, 1.58], [2.88, 7.19, 4.46], [8.26, 6.86, 10.07], [0.81, 4.47, 5.51], [4.74, 3.57, 6.5], [2.62, 0.69, 5.51], [3.52, 6.94, 8.49], [0.02, 8.18, 9.91], [0.25, 1.39, 7.37], [0.88, 2.24, 4.62], [9.32, 1.36, 0.47], [4.45, 3.04, 10.46], [6.52, 7.24, 1.23], [6.88, 1.29, 0.03], [4.17, 8.23, 0.21], [7.61, 0.23, 2.23], [5.86, 7.35, 9.14], [9.59, 9.22, 3.29], [3.62, 4.03, 2.38], [6.37, 5.16, 9.98], [7.15, 4.15, 6.36], [2.69, 8.57, 6.74], [6.68, 8.87, 4.15], [0.07, 2.97, 9.45], [8.21, 3.72, 10.44], [6.5, 1.84, 6.19], [4.48, 9.29, 8.37], [8.53, 0.04, 7.02], [4.75, 10.28, 6.18], [3.03, 3.41, 4.84], [0.87, 6.91, 6.29], [1.09, 8.8, 4.95], [4.16, 5.7, 0.23], [6.62, 8.66, 7.03], [8.37, 7.0, 3.53], [1.63, 8.4, 2.73], [5.56, 9.66, 1.81], [1.28, 0.1, 3.43], [10.33, 0.09, 9.22], [3.59, 4.29, 8.76], [9.66, 1.49, 3.06], [4.78, 5.34, 4.41], [9.51, 4.08, 3.68], [5.47, 3.04, 4.06], [6.81, 6.62, 5.37], [4.29, 1.65, 7.91], [6.16, 3.14, 8.66], [7.29, 4.69, 4.02], [10.19, 5.48, 10.48], [6.4, 0.43, 8.14], [1.3, 3.95, 3.02], [8.71, 9.43, 0.51], [8.07, 0.52, 4.57], [4.51, 0.47, 10.1], [6.49, 9.43, 10.06], [9.01, 8.17, 5.84], [7.58, 6.52, 7.64], [9.13, 2.72, 5.76], [9.87, 6.89, 8.08], [5.76, 0.66, 4.03], [9.2, 5.54, 5.92], [7.6, 2.78, 2.25], [8.28, 5.4, 1.74], [1.23, 1.86, 1.82], [5.26, 1.8, 1.82], [5.85, 4.67, 1.91], [2.33, 0.18, 7.76], [3.32, 1.61, 3.38], [1.91, 6.59, 10.14], [4.73, 7.61, 6.2], [8.86, 4.64, 8.33]], "Mo": [[2.08, 1.48, 9.85], [3.76, 9.37, 3.97], [1.94, 4.01, 0.31], [10.28, 0.15, 5.4], [1.07, 5.12, 8.23], [8.5, 2.14, 8.31], [3.03, 5.5, 6.39], [3.01, 10.29, 1.45], [2.1, 2.9, 7.2], [0.29, 6.46, 3.91]]}}, "density": {"method": "The volume that VASP's r²SCAN gave after the learned potential's quench.", "known_error": "Against 31 measured amorphous metals it was 3% high on average, and its root-mean-square error in a change was 9%.", "g_per_cm3": 7.84}}